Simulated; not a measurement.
{"formula": "Y2O3", "space_group": "P-3m1", "property": "point defect", "of": {"defect": "N on O's site", "site": ["O", "1a", 0, 0, 0]}, "method": {"name": "HSE06 supercell at one k-point, with the atoms held where r²SCAN left them after a search in PBEsol, and corrected for its size", "program": "VASP 6.6.1, with our DFT code for the band gap and the permittivities, and pydefect 0.10.1 for the correction", "known_error": "Only two deep acceptors' levels were checked, which were 0.06 and 0.13 eV deeper than measured."}, "notes": ["Only the nearest neighbours are listed, so longer bonds may be left out.", "The remaining notes are on the crystal's structure and ground state.", "The gap in r²SCAN is typically 20 to 30% too narrow, by our tests."], "caution": "Some of these results are doubtful; see the notes after them.", "structure": {"cell": {"a": 3.656, "c": 5.847}, "sites": [["Y", "2d", "1/3", "2/3", 0.2492], ["O", "1a", 0, 0, 0], ["O", "2d", "1/3", "2/3", 0.6467]], "relaxed_in": "r²SCAN", "starting_structure": "a calculated one from the Open Quantum Materials Database"}, "values": {"host_band_gap_eV": 5.75, "stable_charges": null, "transition_levels": [{"charges": "+3/+2", "above_valence_band_eV": 1.21, "below_conduction_band_eV": 4.53}, {"charges": "+2/0", "above_valence_band_eV": null, "below_conduction_band_eV": null}, {"charges": "0/-1", "above_valence_band_eV": 2.04, "below_conduction_band_eV": 3.71}]}, "ground_state": {"method": "r²SCAN", "program": "our DFT code", "energy_above_hull_meV_per_atom": 55, "magnetic_order": "none"}, "notes_on_the_results": {"notes": ["Charges from +3 to −1 were calculated, in a supercell of 70 atoms whose images lie 9.7 Å apart. There, at one mean-value k-point, away from Γ, VASP relaxed 21 defect structures with PBEsol, and then, with r²SCAN, the best at each charge that the defect held. A relaxation stops, often at its first step in the second functional, once it is predicted to gain under 4 meV more in the first or 8 meV in the second, and that gain is counted. One that runs out of steps may have up to 50 meV left. The size correction (after Kumagai and Oba) uses a static permittivity of 18.7 to 19.1 by axis. Of two sites it is on the one that is lowest at a charge of −1, by 0.43 eV in PBEsol. Its other charges were started only there, and on another site its levels may differ.", "VASP then ran HSE06 on five of the defect's structures and on the perfect cell, with the atoms held. Those are the states that were stable in r²SCAN or might become so, and the hybrid hasn't tested any other charge. The valence-band top is the perfect cell's highest level, moved by r²SCAN's step from its k-point to the true top, and the gap of 5.7 eV is HSE06's by our DFT code.", "The study in r²SCAN has these doubts. The closed shell at a charge of +1 came out unstable beside a stable open one, from whose structure it wasn't started. So a lower form or spin of it may have been missed, and its energy and levels aren't settled. The hybrid ran only on its structures, so a level beside a charge of +1 isn't settled here either.", "As the Fermi level rises through the gap, the defect's charge seems to go from +3 to +2, then 0, then −1. (+3/+2) lies 1.21 eV above the valence-band top and 4.53 eV below the conduction-band bottom. (+2/0) isn't settled, and came out 1.74 eV above the valence-band top and 4.01 eV below the conduction-band bottom. It takes more than one electron at once, but there the charge +1 lies 0.02 eV higher, so near that a negative U isn't shown. (0/−1) lies 2.04 eV above the valence-band top and 3.71 eV below the conduction-band bottom.", "Counting from the valence-band top, the study from r²SCAN's energies, in the same gap, has (+3/+2) at 0.98 eV; (+2/0) at 1.58 eV; (0/−1) at 2.07 eV. Not all of that study's levels are settled.", "At a charge of −1, it has 6 Y at 2.51 Å and 6 O at 3.01 Å, where O had 6 Y at 2.56 Å and 6 O at 2.95 Å. At a charge of 0, with one unpaired electron and 79% of the atoms' spin on one N, it has 6 Y at 2.59 Å and 6 O at 2.94 Å, where O had 6 Y at 2.56 Å and 6 O at 2.95 Å. At a charge of +2, with one unpaired electron and 64% of the atoms' spin on one N, it has 6 O at 1.39 to 2.94 Å and 3 Y at 2.50 to 2.56 Å, where O had 6 Y at 2.56 Å and 6 O at 2.95 Å (of which 3 Y are now 2.80 Å away), and one O atom has moved 1.8 Å towards the defect's site. At a charge of +3, it has 5 O at 1.40 to 2.99 Å and 3 Y at 2.35 to 2.68 Å, where O had 6 Y at 2.56 Å and 6 O at 2.95 Å (of which 3 Y are now 2.80 to 3.10 Å away and 1 O is now 3.24 Å away), and lies 0.5 Å off the site, and one O atom has moved 1.9 Å towards the defect's site.", "HSE06 often makes so wide a gap too narrow, by a few tenths of an eV or, in the widest, by over 2 eV, so levels may lie further from one edge or both than is given, and one just inside the true gap may be missed.", "The remaining notes are on the crystal's structure and ground state.", "The crystal lies 55 meV per atom above another structure of this formula, a measured one (COD 1513300) in space group Ia-3."]}, "run_times": {"this_property": ["Our DFT code, r²SCAN single point (5 atoms, 196 k-points): 2 s on 4 vCPUs (AMD EPYC 9R45).", "Our DFT code, HSE06 single point with band energies (5 atoms, 100 k-points, bands at 2 k-points): 12 s on 16 vCPUs (AMD EPYC).", "Our DFT code, r²SCAN single point with band energies (5 atoms, 320 k-points, bands at 4 k-points): 6 s on 4 vCPUs (AMD EPYC).", "Our DFT code, r²SCAN DFPT Γ-point phonons, permittivity and Born charges with their ground state (5 atoms, 196 k-points, further k-points of its own for the field's response): 24 s on 4 vCPUs (Intel Xeon Platinum 8175M).", "pydefect, finite-size charge corrections, 26 runs: 2 to 3 s each on 4 vCPUs, summing to 61 s.", "Its runs, timed or not, include those on the perfect crystal, and the semilocal search for the defect's structures."]}}